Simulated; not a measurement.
{"formula": "Bi4As3", "space_group": "R-3m", "property": "Bader charges", "method": {"name": "r²SCAN+rVV10, with Bader's analysis of the density", "program": "our DFT code", "known_error": "In our tests on over 100 crystals, our DFT code's and VASP's mean charges of an element differed by 0.01 e in the median, and by about 0.3 e at most, in perchlorates, where our DFT code's match a calculation with all the electrons."}, "notes": ["Sites are numbered by element in the order of the structure's list, and are given only where an element's atoms differ by 0.05 e or more.", "A Bader charge is not an oxidation state: in a salt it's usually smaller, and in an alloy it also counts how the atoms share the space.", "Our own script averages the atoms' charges, and gives any maximum of the density on a bond between two like atoms of a non-metal or metalloid to those atoms.", "Electrons between the atoms, as in an electride, count as an atom's unless the density has a maximum there.", "The values leave out spin–orbit coupling."], "values": {"mean_charges_e": {"Bi": 0.41, "As": -0.55}, "charges_of_unlike_sites_e": {"Bi1": 0.3, "Bi2": 0.53}, "mean_basin_volumes_Å3": {"Bi": 29.2, "As": 25.6}}, "structure": {"cell": {"a": 4.047, "c": 40.966}, "sites": [["Bi", "6c", 0, 0, 0.1341], ["Bi", "6c", 0, 0, 0.2891], ["As", "3a", 0, 0, 0], ["As", "6c", 0, 0, 0.4264]], "relaxed_in": "r²SCAN+rVV10", "starting_structure": "a calculated one from the Open Quantum Materials Database"}, "ground_state": {"method": "r²SCAN+rVV10", "program": "our DFT code", "energy_above_hull_meV_per_atom": 112, "magnetic_order": "none"}, "run_times": {"this_property": ["Our DFT code, r²SCAN+rVV10 single point with Bader charges (7 atoms, 432 k-points): 29 s on 4 vCPUs (Intel Xeon)."]}}